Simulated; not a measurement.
{"what": "the Al 2p and O 1s XPS lines at a defect", "defect": "a vacancy of O", "place": "3.9 Å from the electrode's outer plane at interface 2, in the amorphous Al₂O₃", "stack": "amorphous Al₂O₃ between Mo(110) electrodes with 6.2 more O per nm²", "series": ["XPS lines: A vacancy of O, in a stack of amorphous Al₂O₃ between Mo(110) electrodes with 6.2 more O per nm², by its depth"], "model": "The clean cell has 259 atoms and an area of 112 Å², with sides of 10.3 and 10.9 Å. It repeats the electrode and the oxide with no vacuum, so it's a shorted capacitor with two interfaces, whose outer planes of metal are 19.3 Å apart. The electrode is 5 atomic planes of bcc Mo(110). It has r²SCAN's lattice. The oxide has 7 O atoms beyond its formula for each interface. So thin a glass lies partly in layers along the electrodes. The learned potential PET-MAD melted the oxide and cooled it over 19 ps to its bulk's density, with springs that kept the electrode whole and the layers from mixing. r²SCAN took one of 3 such stacks, in which less space charge was frozen than in the lowest, tried 14 local disturbances on it (none of the last round lowered it by over 0.06 eV), and relaxed its atoms and period. It is one model, and a real interface has many structures. A barrier comes from a straight line through the oxide's inner potentials, extended towards the metal, though in a glass they can bend. ", "method": "XPS binding energies by ΔSCF in VASP 6.6.1, with plane waves to 420 eV and PAW potentials, in the meta-GGA r²SCAN, the meta-GGA LAK and the GGA PBEsol, each self-consistent. A binding energy is the total energy with one core electron taken from one atom, less the ground state's, with the atoms held. The valence electrons relax about the hole. The hole is spherical and has no spin, and the other core electrons are frozen, so there are no multiplets, spin–orbit splittings, satellites or widths. The structures were relaxed beforehand in our DFT code's r²SCAN. The runs have the one k-point (¼, ¼, 0), 0.2 eV of Gaussian smearing and no spin. The electron goes to the Fermi level, so the cell stays neutral. The hole's periodic images are removed by this study's own model of a Gaussian charge between grounded plates, with the oxide's calculated optical permittivity. The metal's electrons screen the hole, partly on its own atom, whose gain is counted in the bands within about 1 eV of the Fermi level. Holes are made only in the metal and within about 5.5 Å of it, since in so small a cell a further one and its images can pull the oxide's conduction band down to the Fermi level. The defect has the lowest form that a search found near its site, from starts that were built by rule or proposed by learned potentials. It's named as it was built, and its bonds show what it became. Only a few of the added and near atoms have a hole. Most near ones were picked for a bond to an added atom or for the largest change of their potential in our DFT code, so they aren't typical. The Fermi level sets its charge. Its own images are removed by that model too, with the static permittivity and a charge that is fitted to the far atoms' levels. The PAW files are Al_GW, Mo_sv and O. Where mixing didn't settle, a run went on by direct minimisation, and any error from FEXCP is that first try's.", "known_errors": "Against measurements, this study's HSE06 values (r²SCAN's at metals) were off on average by 0.32 eV (28.4%) in 55 shifts of atoms at interfaces or defects (with the right sign in 50 of the 51 of 0.3 eV or more), 0.33 eV (12.1%) in 16 shifts between layers (with the right sign in 16 of the 16 of 0.3 eV or more) and 0.42 eV (42% of a typical shift of 1 eV) in 38 lines counted from another element's or from a metal's Fermi level. Our marks are 25% with nine right signs in ten for each of the first two groups, and 0.5 eV for the third. By those, the first misses. Without GeO₂'s values, whose miss led us to change Ge's PAW file, the first group was 0.29 eV (26.6%) off, and the first misses. 49 more measured values have no calculated one. A measured peak's assignment to a bonding is itself often inferred, and some were measured on another shell, as Ga's and Ge's 3d. Of the shifts in the first two groups, O's 12 were 0.50 eV (32.1%) off. As a test of the frozen core, HSE06's shifts between gas molecules were set against all-electron ΔSCF in PySCF: Al 2p was, on average over 2 shifts, 0.15 eV (12%) off; O 1s was, on average over 15 shifts, 0.02 eV (1%) off. The oxide's binding energies include this model's interface dipole, and are probably too high: against 18 measurements, such stacks' barriers for electrons in our DFT code's HSE06 were 0.8 eV off on average (25%) with oxidised interfaces and 1.3 eV (42%) with stoichiometric ones, mostly too low. In r²SCAN, in two stacks on Ru, a 4 × 4 mesh of k-points lowered the metal's line by 0.12 to 0.13 eV, which can be most of a metal atom's shift, and six of the oxide's by up to 0.06 eV (6% of a shift of 1 eV). In four stacks, twice the area moved eight of the oxide's lines by −0.07 to +0.12 eV. It raised most those whose hole draws part of an electron into the oxide, as happens where the barrier is low. ", "notes": ["With the defect, 8 bonds beyond the defect's own atoms have formed or broken, so the changes include a rearrangement of the stack."], "conventions": "A shift is positive where the binding energy is higher, and counts from a layer's mean line in the clean stack: Al 2p and O 1s from that of the amorphous Al₂O₃. A mean line is that of the layer's regular inner atoms, with their mean initial state and the mean screening of up to three of them. In the oxide they are those 3 to 5.5 Å from the metal, which screens them more than it would a thick film, and so unevenly that this zero is uncertain by a few tenths of an eV. A shift's initial-state part is that of the core's Kohn–Sham level in the ground state, and its final-state part is the rest, which comes from how the hole is screened. Each binding energy is calculated as a difference from the same line in a gas, and put on an absolute scale by the measured Al 2p at 79.33 eV in Al(C₅H₇O₂)₃ (as given in Schaaf, Lawrence Berkeley Laboratory preprint LBL-4176, 1975, on an old scale that is probably about 0.2 eV low) and O 1s at 539.9 eV in H₂O (as given in Huang, J. Chem. Theory Comput., 20, 7990, 2024). A shift uses no measured value. Bader charges are our DFT code's, in r²SCAN, without the hole. Atoms keep their numbers in the clean stack. A depth counts from the plane that divides two layers, which an interface's own atoms can lie on either side of. Added atoms follow the last. A change is an atom's binding energy with the defect, less its own in the clean stack. Places in Å count from the defect's centre, with z across the layers.", "mean_lines_of_the_clean_stack": [{"line": "Al 2p", "layer": "amorphous Al₂O₃", "inner_atoms": 22, "of_which_a_hole_counts_in_the_mean": 3, "shift_eV": "the zero", "Al 2p binding energy from the Fermi level, eV": {"r²SCAN": 75.41, "LAK": 75.43, "PBEsol": 75.36}, "standard_deviation_of_their_initial_state_shifts_in_PBEsol_eV": 0.25, "part of the line that is screening by the other layers, in the continuum model, eV": -0.49}, {"line": "O 1s", "layer": "amorphous Al₂O₃", "inner_atoms": 34, "of_which_a_hole_counts_in_the_mean": 3, "shift_eV": "the zero", "O 1s binding energy from the Fermi level, eV": {"r²SCAN": 531.95, "LAK": 531.96, "PBEsol": 531.96}, "standard_deviation_of_their_initial_state_shifts_in_PBEsol_eV": 0.45, "part of the line that is screening by the other layers, in the continuum model, eV": -0.55}], "the_same_atoms_in_the_clean_stack": [{"atom": "Al198", "place": "2.7 Å into the amorphous Al₂O₃ from the electrode's outer plane at interface 2", "bonds_angstrom": {"O254": 1.776, "O203": 1.784, "O114": 1.841, "O156": 1.861, "O256": 1.903}, "bader_charge": 2.58, "Al 2p shift, eV": {"r²SCAN": -0.88, "LAK": -0.86, "PBEsol": -0.86}, "parts_of_PBEsol's_shift_eV": {"initial_state": -0.54, "final_state": -0.32}, "Al 2p binding energy from the Fermi level, eV": {"r²SCAN": 74.53, "LAK": 74.58, "PBEsol": 74.51}, "its_gain_of_electrons_with_the_hole_in_r²SCAN": 0.01}, {"atom": "O256", "place": "3.6 Å into the amorphous Al₂O₃ from the electrode's outer plane at interface 2", "bonds_angstrom": {"Al134": 1.756, "Al181": 1.76, "Al198": 1.903}, "bond_angles_degrees": [86, 132, 136], "bader_charge": -1.73, "O 1s shift, eV": {"r²SCAN": -0.22, "LAK": -0.21, "PBEsol": -0.2}, "parts_of_PBEsol's_shift_eV": {"initial_state": -0.3, "final_state": 0.1}, "O 1s binding energy from the Fermi level, eV": {"r²SCAN": 531.73, "LAK": 531.76, "PBEsol": 531.76}, "its_gain_of_electrons_with_the_hole_in_r²SCAN": 0.0}, {"atom": "O156", "place": "2.4 Å into the amorphous Al₂O₃ from the electrode's outer plane at interface 2", "bonds_angstrom": {"Al198": 1.861, "Al229": 1.908, "Al235": 1.931}, "bond_angles_degrees": [90, 97, 140], "bader_charge": -1.65, "O 1s shift, eV": {"r²SCAN": -1.4, "LAK": -1.44, "PBEsol": -1.29}, "parts_of_PBEsol's_shift_eV": {"initial_state": -0.55, "final_state": -0.74}, "O 1s binding energy from the Fermi level, eV": {"r²SCAN": 530.55, "LAK": 530.52, "PBEsol": 530.67}, "its_gain_of_electrons_with_the_hole_in_r²SCAN": -0.01}], "with_the_defect": [{"place": "3.9 Å into the amorphous Al₂O₃ from the electrode's outer plane at interface 2", "new_bonds_angstrom": {"O93–Al134": 1.79, "O104–Al192": 2.07, "O115–Al122": 2.06, "Al135–O231": 1.99, "O138–Al170": 1.94, "Al186–O212": 2.03, "Al228–O232": 1.97}, "broken_bonds_angstrom": {"Mo3–O231": 2.92, "Al170–O232": 2.56}, "atoms_with_a_hole": [{"atom": "Al198", "which": "2.1 Å from the defect's centre", "place": "2.5 Å into the amorphous Al₂O₃ from the electrode's outer plane at interface 2", "bonds_angstrom": {"O254": 1.77, "O203": 1.777, "O156": 1.79, "O256": 1.817}, "bader_charge": 2.54, "Al 2p shift, eV": {"r²SCAN": -0.59, "LAK": -0.61, "PBEsol": -0.54}, "parts_of_PBEsol's_shift_eV": {"initial_state": 0.08, "final_state": -0.62}, "Al 2p binding energy from the Fermi level, eV": {"r²SCAN": 74.82, "LAK": 74.83, "PBEsol": 74.82}, "its_gain_of_electrons_with_the_hole_in_r²SCAN": 0.08, "change_eV": {"r²SCAN": 0.29, "LAK": 0.25, "PBEsol": 0.31}, "parts_of_PBEsol's_change_eV": {"initial_state": 0.62, "final_state": -0.31}}, {"atom": "O256", "which": "2.4 Å from the defect's centre", "place": "3.5 Å into the amorphous Al₂O₃ from the electrode's outer plane at interface 2", "bonds_angstrom": {"Al134": 1.718, "Al198": 1.817, "Al181": 1.824}, "bond_angles_degrees": [116, 116, 126], "bader_charge": -1.74, "O 1s shift, eV": {"r²SCAN": 0.75, "LAK": 0.77, "PBEsol": 0.67}, "parts_of_PBEsol's_shift_eV": {"initial_state": 0.58, "final_state": 0.09}, "O 1s binding energy from the Fermi level, eV": {"r²SCAN": 532.7, "LAK": 532.73, "PBEsol": 532.63}, "its_gain_of_electrons_with_the_hole_in_r²SCAN": 0.0, "change_eV": {"r²SCAN": 0.96, "LAK": 0.97, "PBEsol": 0.87}, "parts_of_PBEsol's_change_eV": {"initial_state": 0.88, "final_state": -0.01}}, {"atom": "O156", "which": "1.7 Å from the defect's centre", "place": "3.1 Å into the amorphous Al₂O₃ from the electrode's outer plane at interface 2", "bonds_angstrom": {"Al235": 1.773, "Al198": 1.79, "Al229": 2.074}, "bond_angles_degrees": [93, 124, 138], "bader_charge": -1.72, "O 1s shift, eV": {"r²SCAN": -0.09, "LAK": -0.08, "PBEsol": -0.12}, "parts_of_PBEsol's_shift_eV": {"initial_state": 0.23, "final_state": -0.35}, "O 1s binding energy from the Fermi level, eV": {"r²SCAN": 531.86, "LAK": 531.88, "PBEsol": 531.84}, "its_gain_of_electrons_with_the_hole_in_r²SCAN": 0.0, "change_eV": {"r²SCAN": 1.31, "LAK": 1.36, "PBEsol": 1.16}, "parts_of_PBEsol's_change_eV": {"initial_state": 0.78, "final_state": 0.38}}], "near_atoms_angstrom": {"O156": [-1.58, 0.1, 0.72], "Al198": [-0.8, -1.39, 1.33], "Al235": [-0.87, 1.72, 0.91], "O256": [0.45, -2.32, 0.39], "Al134": [0.43, -2.09, -1.32], "O254": [0.33, -0.87, 2.59], "O83": [1.54, 1.25, -1.92], "O133": [-1.17, 0.96, -2.35], "O106": [0.35, 2.78, 0.11], "O105": [1.91, -1.32, -1.77], "O188": [-1.13, -1.9, -1.97], "O92": [-0.13, 1.7, 2.53], "Al103": [2.77, 0.13, -1.4], "O203": [-2.29, -2.26, 0.89], "O200": [3.31, -0.39, 0.16], "Al236": [1.69, 2.74, -1.02], "O118": [-2.13, 2.69, 0.06]}, "PBEsol's initial-state changes of the near atoms' lines, with no hole, eV": {"O156 1s": 0.78, "Al198 2p": 0.62, "Al235 2p": 0.45, "O256 1s": 0.88, "Al134 2p": 0.39, "O254 1s": 0.08, "O83 1s": 0.19, "O133 1s": 0.37, "O106 1s": 0.52, "O105 1s": 0.0, "O188 1s": 0.21, "O92 1s": 0.12, "Al103 2p": 0.06, "O203 1s": 0.36, "O200 1s": 0.26, "Al236 2p": 0.28, "O118 1s": 0.13}}], "agreement_of_the_functionals_on_the_changes": {"margin": 0.1, "all methods": {"on_each_atom's_sign": {"agree": 3, "disagree": 0}, "on_each_pair's_order": {"agree": 3, "disagree": 0}}, "LAK against r²SCAN": {"on_each_atom's_sign": {"agree": 3, "disagree": 0}, "on_each_pair's_order": {"agree": 3, "disagree": 0}, "mean_difference": 0.00667, "mean_absolute_difference_as_percent_of_the_mean_size": 3.9, "mean_absolute_difference_in_changes_between_atoms_as_percent_of_their_mean_size": 8.8}, "PBEsol against r²SCAN": {"on_each_atom's_sign": {"agree": 3, "disagree": 0}, "on_each_pair's_order": {"agree": 3, "disagree": 0}, "mean_difference": -0.0733, "mean_absolute_difference_as_percent_of_the_mean_size": 10.2, "mean_absolute_difference_in_changes_between_atoms_as_percent_of_their_mean_size": 16.7}}, "median minutes for one hole on 32 CPUs, with each functional starting from the last one's orbitals": {"PBEsol": 7.4, "r²SCAN": 4.7, "LAK": 4.5}, "run_times": ["single points of the ground state in VASP, in PBEsol, then r²SCAN, then LAK, 2 runs (258 to 259 atoms): 849 to 910 s each on 32 vCPUs (AMD EPYC).", "single points with a core hole in VASP, in PBEsol, then r²SCAN, then LAK, 12 runs (258 to 259 atoms): 894 to 1,702 s each on 32 vCPUs (AMD EPYC, Intel Xeon)."]}